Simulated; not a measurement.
{"material": "amorphous Hf₄₂Al₄₀Zr₁₈ oxide", "family": "amorphous high-κ oxides", "design": {"base": "Hf", "second": "Al", "second_percent": 40, "third": "Zr", "third_percent": 18, "fourth": null, "fourth_percent": 0, "nitrogen": 0}, "nominal_atomic_percent": {"Al": 14.29, "Hf": 15.0, "O": 64.29, "Zr": 6.43}, "method": "One cell of this glass, which learned potentials quenched from the melt and DFT then relaxed. One cell's values scatter about the glass's. Springs kept the hot anions from pairing. So fast a quench leaves more disorder than a real glass has, and the composition may really crystallise or unmix. VASP then calculated the cells in r²SCAN+rVV10 at one k-point, without spin. A cell counts as relaxed if no force is over 0.15 eV/Å. A learned potential proposes how the ions follow a strain or a field, and directions in which it slides are pinned. That can leave one cell's modulus a fifth too high. The moduli are Voigt's averages, an upper bound. Neighbours are counted within 1.32 times the cation's usual distance to its three nearest anions, and their means are over the cations. The mean bond length averages each kind of bond's median. The formation energy is from the elements' crystals and molecules, whose runs had their own cutoff and k-meshes, with no correction. The electrons' responses are plain r²SCAN's. The spectrum is of independent electrons on a finer mesh, with the empty bands raised by HSE06's shift. Tauc's line is fitted where α is 30,000 to 200,000 per cm, and no gap is given where it ends well below the cells' lowest transitions. The index is at 633 nm, from ε∞ in a finite field, with that spectrum's dispersion.", "check_against_measurements": {"summary": "Against measurements on dense films and bulk glasses of oxides and oxynitrides, this method's mean error, and its root-mean-square error in a change, were: density 1% low and 5% (45 cases); Young's modulus 18% low and 21% (29 cases); index 1% high and 3% (34 cases); dielectric constant κ 3% low and 37% (76 cases); Tauc gap 13% low and 23% (31 cases, and 1 with no value). Over amorphous materials of all sorts, they were 1% high and 2% for 50 bond lengths, and 1% high and 13% for 53 coordination numbers. No formation energy or thermal conductivity was compared.", "properties": {"density": {"bar": "met", "least_change_taken_as_resolved": "12%"}, "Young's modulus": {"bar": "missed, with an error in a change of 21% (23% among films), against a bar of 11% and 64% for predicting no change", "least_change_taken_as_resolved": "26%"}, "refractive index": {"bar": "missed, with an error in a change of 4.1% among films, against a bar of 3.5% and 19% for predicting no change", "least_change_taken_as_resolved": "7%"}, "dielectric constant κ": {"bar": "missed, with an error in a change of 37% (45% among films), against a bar of 15% and 90% for predicting no change", "least_change_taken_as_resolved": "57%"}, "Tauc gap": {"bar": "missed, with an error in a change of 23%, against a bar of 9% and 39% for predicting no change", "least_change_taken_as_resolved": "26%"}, "mean bond length": {"bar": "missed, with an error in a change of 2.7% among films, against a bar of 2% and 22% for predicting no change", "least_change_taken_as_resolved": "4%"}, "mean coordination number": {"bar": "missed, with an error in a change of 13% (15% among films), against a bar of 10% and 69% for predicting no change", "least_change_taken_as_resolved": "17%"}}}, "atoms_in_the_cell": {"Al": 14, "Hf": 14, "O": 63, "Zr": 7}, "density_g_per_cm3": 6.377, "youngs_modulus_gpa": 131.382, "mean_coordination": 5.686, "mean_bond_length_angstrom": 2.02, "formation_energy_ev_per_atom": -3.505, "bulk_modulus_gpa": 118.038, "shear_modulus_gpa": 49.974, "failures": [], "structure_from_the_learned_potential": {"cubic_cell_side_angstrom": 10.57, "positions_angstrom": {"Al": [[10.416, 5.291, 5.049], [0.966, 2.946, 4.84], [2.827, 5.206, 4.892], [9.922, 9.324, 3.049], [8.027, 6.392, 3.689], [3.119, 9.861, 9.154], [2.082, 4.403, 1.062], [6.657, 8.361, 4.832], [7.549, 2.731, 9.676], [3.481, 2.823, 6.582], [5.906, 4.905, 7.887], [9.461, 0.79, 5.176], [8.797, 0.518, 0.426], [0.705, 6.814, 7.481]], "Hf": [[2.491, 2.009, 9.185], [8.085, 10.219, 7.918], [1.035, 1.471, 1.939], [9.09, 3.646, 2.259], [3.542, 7.707, 6.376], [1.136, 10.087, 6.449], [8.263, 6.659, 7.356], [7.446, 8.094, 1.464], [2.673, 7.624, 0.554], [5.465, 7.835, 9.195], [8.666, 3.401, 6.845], [5.094, 0.038, 6.232], [2.384, 9.516, 3.516], [4.533, 6.298, 2.761]], "O": [[9.369, 10.382, 9.467], [7.533, 2.705, 2.895], [3.695, 6.64, 9.697], [5.14, 4.466, 1.731], [4.771, 6.487, 7.491], [2.329, 5.856, 6.552], [0.615, 1.26, 5.438], [4.225, 9.102, 7.93], [6.34, 7.337, 3.341], [1.272, 1.576, 0.02], [7.253, 8.385, 7.78], [1.118, 5.762, 8.854], [2.855, 5.864, 1.651], [9.082, 5.009, 3.999], [6.57, 9.875, 2.196], [0.681, 7.088, 0.578], [0.846, 9.938, 2.112], [7.232, 4.815, 6.725], [9.906, 7.624, 8.476], [9.026, 0.169, 3.62], [9.599, 1.756, 1.301], [0.079, 2.703, 3.323], [6.96, 10.082, 5.088], [10.09, 6.505, 6.227], [5.279, 1.486, 2.018], [2.758, 3.088, 5.018], [6.745, 9.157, 10.249], [1.722, 9.042, 9.962], [2.744, 0.838, 3.106], [1.273, 4.925, 4.185], [9.565, 10.187, 6.549], [8.341, 3.946, 0.205], [9.159, 4.989, 8.345], [8.499, 2.149, 8.341], [5.74, 6.981, 0.827], [4.204, 9.039, 10.468], [9.085, 9.51, 1.225], [8.722, 7.107, 0.132], [3.451, 8.29, 2.32], [3.382, 6.902, 4.482], [4.5, 4.054, 7.253], [7.213, 1.223, 10.553], [6.698, 6.151, 9.017], [5.2, 1.487, 4.664], [0.293, 4.406, 0.977], [2.488, 3.055, 2.088], [1.833, 0.256, 8.174], [2.133, 3.273, 7.668], [6.154, 3.742, 9.343], [7.761, 5.575, 2.058], [6.383, 0.485, 7.645], [3.879, 1.3, 7.162], [2.832, 3.895, 10.086], [1.67, 8.238, 7.156], [5.131, 8.586, 5.576], [8.251, 1.991, 5.504], [3.954, 0.817, 9.865], [7.715, 7.075, 5.398], [0.603, 9.126, 4.456], [2.958, 9.785, 5.486], [10.444, 3.78, 6.007], [8.853, 7.874, 3.068], [4.322, 4.684, 4.026]], "Zr": [[3.018, 5.116, 8.419], [5.507, 0.102, 0.521], [10.292, 8.633, 10.239], [6.899, 0.929, 3.532], [4.15, 2.708, 3.164], [9.974, 5.559, 10.124], [6.508, 5.088, 0.475]]}}, "structure_relaxed_by_dft": {"cubic_cell_side_angstrom": 10.56, "positions_angstrom": {"Al": [[10.409, 5.29, 5.039], [0.976, 2.952, 4.826], [2.83, 5.199, 4.883], [9.919, 9.31, 3.044], [8.019, 6.381, 3.689], [3.107, 9.85, 9.148], [2.08, 4.39, 1.066], [6.657, 8.363, 4.838], [7.54, 2.725, 9.659], [3.475, 2.82, 6.573], [5.895, 4.919, 7.857], [9.477, 0.802, 5.161], [8.789, 0.514, 0.424], [0.706, 6.801, 7.473]], "Hf": [[2.49, 1.995, 9.166], [8.07, 10.28, 7.877], [1.036, 1.465, 1.943], [9.083, 3.648, 2.255], [3.537, 7.699, 6.37], [1.137, 10.078, 6.443], [8.247, 6.674, 7.357], [7.433, 8.083, 1.469], [2.674, 7.618, 0.55], [5.462, 7.838, 9.178], [8.659, 3.416, 6.836], [5.069, 0.04, 6.228], [2.39, 9.501, 3.517], [4.536, 6.297, 2.75]], "O": [[9.334, 10.355, 9.449], [7.528, 2.699, 2.901], [3.684, 6.635, 9.672], [5.135, 4.445, 1.728], [4.786, 6.484, 7.474], [2.32, 5.858, 6.545], [0.641, 1.267, 5.422], [4.204, 9.089, 7.921], [6.339, 7.332, 3.346], [1.277, 1.553, 0.023], [7.263, 8.414, 7.786], [1.111, 5.742, 8.844], [2.861, 5.856, 1.637], [9.067, 4.995, 4.001], [6.575, 9.864, 2.214], [0.68, 7.071, 0.571], [0.857, 9.91, 2.105], [7.226, 4.818, 6.7], [9.903, 7.591, 8.475], [9.023, 0.17, 3.614], [9.596, 1.757, 1.291], [0.075, 2.698, 3.322], [6.967, 10.081, 5.13], [10.075, 6.486, 6.23], [5.273, 1.471, 2.022], [2.763, 3.109, 5.012], [6.728, 9.138, 10.267], [1.714, 9.016, 9.934], [2.742, 0.835, 3.119], [1.274, 4.927, 4.172], [9.576, 10.193, 6.535], [8.328, 3.936, 0.203], [9.136, 4.966, 8.334], [8.478, 2.122, 8.316], [5.725, 6.966, 0.835], [4.194, 9.023, 10.452], [9.077, 9.504, 1.232], [8.71, 7.109, 0.129], [3.46, 8.279, 2.317], [3.383, 6.898, 4.472], [4.493, 4.051, 7.237], [7.211, 1.226, 10.548], [6.696, 6.158, 9.001], [5.194, 1.486, 4.67], [0.292, 4.398, 0.976], [2.479, 3.047, 2.094], [1.818, 0.248, 8.175], [2.124, 3.274, 7.653], [6.153, 3.75, 9.318], [7.753, 5.571, 2.051], [6.324, 0.493, 7.674], [3.846, 1.296, 7.17], [2.831, 3.883, 10.083], [1.662, 8.229, 7.143], [5.128, 8.581, 5.569], [8.249, 1.978, 5.512], [3.947, 0.811, 9.868], [7.708, 7.073, 5.399], [0.606, 9.122, 4.454], [2.965, 9.776, 5.485], [10.437, 3.774, 5.994], [8.855, 7.86, 3.069], [4.331, 4.689, 4.022]], "Zr": [[3.004, 5.098, 8.416], [5.501, 0.105, 0.522], [10.273, 8.622, 10.231], [6.907, 0.929, 3.542], [4.156, 2.708, 3.161], [9.953, 5.554, 10.113], [6.495, 5.077, 0.465]]}}, "run_times": ["melt and quench on the learned potential PET-MAD-S 1.6 (with VASP's single points, to correct its pressure), 6 runs (98 to 101 atoms): 3,553 to 6,441 s each on 4 vCPUs (AMD EPYC, Intel Xeon).", "r²SCAN+rVV10 relaxation in VASP, 6 runs (98 to 101 atoms): 287 to 472 s each on 16 vCPUs (AMD EPYC).", "r²SCAN response to a field in VASP, 4 runs (98 to 101 atoms): 1,171 to 2,172 s each on 16 vCPUs (AMD EPYC).", "r²SCAN+rVV10 force constants in VASP, 4 runs (98 to 101 atoms): 373 to 695 s each on 16 vCPUs (AMD EPYC, Intel Xeon).", "r²SCAN+rVV10 elastic constants in VASP, 6 runs (98 to 101 atoms): 635 to 1,006 s each on 16 vCPUs (AMD EPYC, Intel Xeon).", "HSE06 levels in VASP, 4 runs (98 to 101 atoms): 140 to 224 s each on 16 vCPUs (AMD EPYC, Intel Xeon).", "r²SCAN optical spectrum in VASP, 4 runs (98 to 101 atoms): 529 to 930 s each on 16 vCPUs (AMD EPYC, Intel Xeon)."]}